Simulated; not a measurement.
{"formula": "SrHgTi2O6", "space_group": "C2/c", "property": "relaxed structure and formation energy", "method": {"name": "r²SCAN", "program": "dft", "known_error": "On oxides and halides in our tests, it missed measured formation enthalpies by 0.07 eV per atom and volumes by 1% on average. Its competing phases and elements may have used any of our builds. Put on one zero, their energies agreed within 0.13 meV per atom in nine of ten, but about one magnetic run in fifty ended in another state."}, "notes": ["A learned potential took the relaxation's first steps, and DFT finished it. No distortion of lower symmetry was looked for, except any that an order of spins or orbitals brings, so the crystal may be unstable against one.", "The values with spin–orbit coupling rest on a further run, with no atom moved. All the others leave it out.", "The hull is built from a list of measured and predicted phases of these elements, in the same method. Most of those were relaxed by a learned potential and then loosely by DFT, which in a few left the potential's cell as it was.", "In our tests the cohesive energies of 22 transition metals missed by 0.4 eV per atom on average, and a compound carries its elements' errors in proportion.", "A label such as O1 counts that element's sites, in the structure's order.", "Our list of phases has no other structure of this formula, so none was compared.", "In a wide-gap oxide of Ti, V, Nb, Ta, Mo or W, the gap in r²SCAN is typically 0 to 15% below the measured edge of absorption, by our tests."], "values": {"formation_energy_eV_per_atom": -2.742, "energy_above_hull_meV_per_atom": 63, "cohesive_energy_eV_per_atom": 5.61, "band_gap_eV": 3.54, "gap_is_direct": false, "least_direct_gap_eV": 3.59, "density_g_per_cm3": 5.2, "volume_Å3_per_atom": 15.33, "magnetic_order": "none", "formation_energy_with_spin_orbit_eV_per_atom": -2.743, "band_gap_with_spin_orbit_eV": 3.54, "least_direct_gap_with_spin_orbit_eV": 3.58, "dimensions_of_bonding": 3, "is_polar": false, "nearest_neighbours_Å": {"Ti–O": 1.76, "Hg–O": 2.03, "Sr–O": 2.49}, "neighbours": {"Sr": "6 O (2 at 2.49, 2 at 2.50 and 2 at 2.54 Å) [SrO₆ octahedron, angles 78 to 112°; 2 more O at 3.41 Å]", "Hg": "4 O (2 at 2.03 and 2 at 2.60 Å, the nearest two 171° apart) [HgO₄, with angles of 78, 86, 101 and 171°]", "Ti": "5 O (4 at 1.76 to 1.90 and 1 at 2.32 Å) [distorted TiO₅ trigonal bipyramid]", "O1": "1 Ti at 1.85 Å, 1 Hg at 2.03 Å (Ti–O–Hg 112°) and 1 Sr at 2.54 Å", "O2": "3 Ti (1 at 1.89, 1 at 1.90 and 1 at 2.32 Å, the nearest two 143° apart)", "O3": "1 Ti at 1.76 Å, 2 Sr at 2.49 and 2.50 Å and 1 Hg at 2.60 Å"}, "shortest_distances_of_other_pairs_Å": {"Hg–Ti": 3.22, "Ti–Ti": 3.26, "Sr–Hg": 3.63, "Sr–Ti": 3.71, "Sr–Sr": 3.87}, "lowest_mixture_of_other_formulas": [{"formula": "SrTiO3", "space_group": "I4/mcm", "share_of_atoms": 0.5, "formation_energy_eV_per_atom": -3.454, "structure_is_from": "the Materials Project"}, {"formula": "TiO2", "space_group": "I4_1/amd", "share_of_atoms": 0.3, "formation_energy_eV_per_atom": -3.326, "structure_is_from": "the Materials Project"}, {"formula": "HgO", "space_group": "Pnma", "share_of_atoms": 0.2, "formation_energy_eV_per_atom": -0.403, "structure_is_from": "the Materials Project"}], "energy_above_that_mixture_meV_per_atom": 63}, "structure": {"cell": {"a": 9.521, "b": 11.102, "c": 6.4, "beta": 114.94}, "sites": [["Sr", "4e", 0, 0.0978, 0.25], ["Hg", "4e", 0, 0.7469, 0.25], ["Ti", "8f", 0.1508, 0.4265, 0.1919], ["O", "8f", 0.1091, 0.268, 0.0987], ["O", "8f", 0.1139, 0.4595, 0.4556], ["O", "8f", 0.1454, 0.0712, 0.6757]], "relaxed_in": "r²SCAN", "before_relaxation": {"source": "a calculated one from the Alexandria database", "space_group": "C2/c", "cell": {"a": 9.709, "b": 11.244, "c": 6.449, "beta": 114.79}, "sites": [["Sr", "4e", 0, 0.0971, 0.25], ["Hg", "4e", 0, 0.7485, 0.25], ["Ti", "8f", 0.1515, 0.4264, 0.1927], ["O", "8f", 0.1074, 0.2686, 0.102], ["O", "8f", 0.1143, 0.4624, 0.4544], ["O", "8f", 0.1466, 0.0706, 0.6748]]}}, "notes_on_the_results": {"notes": ["Through its 6 O, Sr shares edges with 2 Sr and 3 Hg, and corners with 6 Ti. Through its 4 O, Hg shares edges with 3 Sr, and corners with 4 Ti. Through its 5 O, Ti shares edges with 2 Ti, and corners with 3 Sr, 2 Hg and 2 Ti (Ti–O–Ti 143°).", "The formation energy is relative to fcc Sr (ferromagnetic in r²SCAN, unlike the real metal; the moments lower that metal by about 8 meV per Sr atom), solid Hg, ω-Ti (lower in r²SCAN than its usual form) and O₂ molecules.", "The TiO₂ in the mixture lies 14 meV per atom below its usual form, which is in space group P4_2/mnm (COD 9001681).", "No moments survive from a start with parallel spins.", "The band gap is indirect, from the zone-boundary point k = (0, 1, 0) to Γ. The least direct gap lies at Γ. Here k is in the reciprocal axes of the conventional cell."]}, "run_times": {"relaxation_and_ground_state": ["The learned potential PET-MAD, first guess at the structure, which DFT may not use (20 atoms): 11 s on 4 vCPUs (AMD EPYC).", "r²SCAN single point, 2 runs (20 atoms): 13 s (24 k-points) and 29 s (36 k-points, spin-polarised) on 4 vCPUs (Intel Xeon).", "r²SCAN single point (20 atoms, 120 k-points): 10 s on 16 vCPUs (Intel Xeon).", "r²SCAN relaxation (20 atoms, 36 k-points, 6 steps): 12 s on 16 vCPUs (AMD EPYC).", "r²SCAN single point with band energies, 2 runs (20 atoms, 36 k-points): 15 s (bands at 34 k-points) and 18 s (bands at 88 k-points) on 16 vCPUs (Intel Xeon).", "r²SCAN+SOC single point with band energies (20 atoms, 24 k-points, bands at 11 k-points): 24 s on 16 vCPUs (Intel Xeon).", "Together these used 25 vCPU-minutes."]}}